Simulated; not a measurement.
{"formula": "NbNiB2", "space_group": "Pnma", "property": "optical response and colour of a metal", "method": {"name": "r²SCAN", "program": "dft", "known_error": "In our tests on 21 metals, its reflectance near 633 nm missed the measured one by 4 percentage points in the median, but by 19 to 28 in copper, TiN and AuAl₂, and in an earlier test by 38 in VN."}, "notes": ["The spectrum is that of independent particles, without local fields or spin–orbit coupling. The free electrons' damping isn't calculated, but taken as 0.1 eV. The transitions between bands are smeared by 0.1 eV, and their lifetimes, which would smooth peaks and dips, are left out.", "A reflectance is a flat surface's at normal incidence, and the colour is that of its mirror reflection in daylight. They and ε are means over polarisations. The film is free-standing and has that mean ε, and the sunlight is AM1.5G. The sphere is far smaller than the wavelength, and a value for a range is a mean over photon energy.", "The lowest plasmon is taken as the first energy at which ε₁ rises through zero with an ε₂ under 2, or under 5 if that zero is sharp. The strongest peak of energy loss can lie far higher. Over 8 eV ε₁ often grazes zero, so the plasmon can be many eV wide, and another zero could have counted. Its energy hasn't been tested against measurement.", "The remaining notes are on the crystal's structure and ground state.", "A crystal with this formula and space group has been made, but this one began from another, predicted structure, and needn't have the same arrangement of atoms."], "caution": "The crystal's structure or ground state is in some doubt; see the notes after the results.", "values": {"unscreened_plasma_energy_of_free_electrons_eV": 3.73, "least_unscreened_plasma_energy_over_polarisations_eV": 3.65, "polarisation_of_plasmon_and_onset": "none, as they are those of the mean ε", "lowest_plasmon_eV": 22.66, "interband_onset_eV": null, "reflectance_percent": {"450 nm": 47, "550 nm": 49, "633 nm": 49, "650 nm": 50}, "permittivity_at_633_nm": {"ε1": 4.8, "ε2": 19}, "interband_ε2": {"0.5 eV": 54, "0.75 eV": 32, "1 eV": 24, "1.25 eV": 26, "1.5 eV": 26, "2 eV": 19, "3 eV": 15, "5 eV": 12}, "colour_CIELAB": {"L*": 76, "a*": -1, "b*": 2, "C*": 2}, "sunlight_absorbed_by_an_opaque_piece_percent": 46, "daylight_through_a_10_nm_film_percent": 23, "width_of_hyperbolic_range_eV": 0.0, "absorption_of_a_small_sphere_in_water_um2_per_um3": {"400 to 700 nm": 12, "700 to 1350 nm": 5.1}, "mean_interband_ε2_from_800_to_2500_nm": 30}, "structure": {"cell": {"a": 5.398, "b": 3.238, "c": 8.796}, "sites": [["Nb", "4c", 0.1309, 0.25, 0.144], ["Ni", "4c", 0.1427, 0.25, 0.4427], ["B", "4c", 0.0301, 0.25, 0.6693], ["B", "4c", 0.2012, 0.25, 0.8363]], "relaxed_in": "r²SCAN", "starting_structure": "a calculated one from the Alexandria database"}, "ground_state": {"method": "r²SCAN", "program": "dft", "energy_above_hull_meV_per_atom": 11, "magnetic_order": "none"}, "notes_on_the_results": {"notes": ["The free electrons' plasma energy is 3.73 eV (3.7 along a, 3.6 along b and 3.8 along c). The mean ε₁ first rises through zero at 0.94 eV, but with an ε₂ of 25 that is too damped to count as a plasmon. The lowest zero that is sharp, or has little loss, is the plasmon at 22.66 eV.", "The mean ε₂ of the transitions between bands is already over 1 at 0.3 eV, the lowest energy that is looked at, so no onset is given. A clear window, in which it stays under 1 just above the plasmon, is looked for only where the plasmon lies under 5 eV.", "At 633 nm, depending on the polarisation, it reflects 47% along a, 53% along b and 49% along c, a contrast of 6 points.", "The absorption of a small sphere of it in water has no strong, clear peak between 0.5 and 5 eV, but rises to 39 μm² per μm³ by 5 eV. The sphere's plasmon needs ε₁ near −3.5 and a small ε₂.", "From 6.42 eV to 7.49 eV, ε₁ is negative for one polarisation and positive for another, and that is the widest of several such stretches. But to count as hyperbolic it has to be larger in size than ε₂ in both, and no such range is 0.05 eV wide. Within that stretch it comes nearest at 6.64 eV, where ε is 0.61 + 7.9i along a, −1.6 + 7.9i along b and −0.22 + 8.0i along c.", "The remaining notes are on the crystal's structure and ground state.", "The crystal lies 11 meV per atom above another structure of this formula, one from the Materials Project in space group Pnma too but with its atoms arranged differently."]}, "run_times": {"this_property": ["r²SCAN single point with independent-particle optics (16 atoms, 400 k-points, 200-point k-mesh for the optics, 169 bands, k·p interpolation between the k-points): 3.4 min on 4 vCPUs (Intel Xeon)."]}}